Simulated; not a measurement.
{"formula": "ErAl3", "space_group": "R-3m", "property": "Bader charges", "method": {"name": "r²SCAN, with Bader's analysis of the density", "program": "our DFT code", "known_error": "In our tests on ten compounds of lanthanides with 4f in the core, our DFT code's charge on the lanthanide was 0.03 to 0.08 e higher than VASP's, and no other element's differed by more."}, "notes": ["Sites are numbered by element in the order of the structure's list, and are given only where an element's atoms differ by 0.05 e or more.", "A Bader charge is not an oxidation state: in a salt it's usually smaller, and in an alloy it also counts how the atoms share the space.", "Our own script averages the atoms' charges, and gives any maximum of the density on a bond between two like atoms of a non-metal or metalloid to those atoms.", "Electrons between the atoms, as in an electride, count as an atom's unless the density has a maximum there.", "The remaining notes are on the crystal's structure and ground state.", "Er is calculated as trivalent, with its 4f electrons held in the core, so their moment and levels are left out. Its PAW file is pslibrary's, regenerated with an added f projector that was set by agreement with VASP."], "values": {"mean_charges_e": {"Er": 1.17, "Al": -0.39}, "charges_of_unlike_sites_e": {"Al1": -0.33, "Al2": -0.46, "Al3": -0.36}, "mean_basin_volumes_Å3": {"Er": 16.4, "Al": 19.5}}, "structure": {"cell": {"a": 6.031, "c": 35.619}, "sites": [["Er", "3a", 0, 0, 0], ["Er", "6c", 0, 0, 0.1312], ["Er", "6c", 0, 0, 0.4], ["Al", "9e", 0.5, 0, 0], ["Al", "18h", 0.1501, 0.8499, 0.7329], ["Al", "18h", 0.1641, 0.8359, 0.1998]], "relaxed_in": "r²SCAN", "starting_structure": "a calculated one from the Materials Project"}, "ground_state": {"method": "r²SCAN", "program": "our DFT code", "energy_above_hull_meV_per_atom": 0, "magnetic_order_without_4f_moments": "none"}, "run_times": {"this_property": ["Our DFT code, r²SCAN single point with Bader charges (20 atoms, 256 k-points): 16 s on 16 vCPUs (AMD EPYC)."]}}